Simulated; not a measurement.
{"formula": "MgMnPtO6", "space_group": "P-31c", "property": "magnetic moments under pressure", "method": {"name": "r²SCAN, from cells of slightly less and more volume with the shape and atoms relaxed, at 0 K", "program": "dft", "known_error": "In our tests of r²SCAN on three strongly magnetic metals, the net moment's fall with pressure was within 12% of the measured one in two of them, but three times too small in YFe₂, and in 29 crystals whose d ln m/d ln V was 1 or more, another meta-GGA found no magnetic order in half, and typically differed by a factor of two in the rest."}, "notes": ["The values leave out spin–orbit coupling.", "The remaining notes are on the crystal's structure and ground state.", "Without a U, r²SCAN can turn an insulating oxide or halide with moments into a metal.", "r²SCAN can give a metal moments that are too large, or that the real one lacks, and can choose the wrong order."], "structure": {"cell": {"a": 4.951, "c": 8.279}, "sites": [["Mg", "2c", "1/3", "2/3", 0.25], ["Mn", "2b", 0, 0, 0], ["Pt", "2d", "2/3", "1/3", 0.25], ["O", "12i", 0.0033, 0.3274, 0.6205]], "relaxed_in": "r²SCAN", "starting_structure": "a calculated one from the Alexandria database"}, "values": {"log_moment_slope_with_log_volume": 1.04, "hydrostatic_bulk_modulus_GPa": 201}, "ground_state": {"method": "r²SCAN", "program": "dft", "energy_above_hull_meV_per_atom": 210, "magnetic_order": "ferrimagnetic"}, "notes_on_the_results": {"notes": ["With 2% less and more volume (steps of 0.02 in ln V), and the shape and atoms relaxed, in the same magnetic order, the pressure changes by +4.20 and −3.82 GPa, which is a bulk modulus of 201 GPa. Each 1% of volume changes a by 0.29% and c by 0.42%.", "The integral of the spin density's size, which is 0.50 μB per atom, changes by −2.04% when squeezed and by +2.13% when stretched, so d ln m/d ln V is 1.04. The net moment doesn't change."]}, "run_times": {"this_property": ["r²SCAN relaxation in a fixed cell, 5 runs (18 atoms, 600 k-points, spin-polarised): from 18 s (1 step) to 29 s (4 steps) on 16 vCPUs (AMD EPYC), summing to 1.9 min."]}}